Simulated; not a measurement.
{"formula": "Tl2VF5", "space_group": "C2/c", "property": "a calculation that gave no result", "of": {"calculation": "magnetocrystalline anisotropy", "settings": {"functional": "r2SCAN", "self-consistent": false}}, "method": {"name": "magnetocrystalline anisotropy, for the crystal as relaxed in r²SCAN+U (U = 1 eV on V)", "program": "dft"}, "notes": ["The remaining notes are on the crystal's structure and ground state.", "In our tests on five chlorides and bromides, the gap in r²SCAN with a U was up to 1.5 eV too narrow. We have tested no fluoride, whose gap may be several eV too narrow.", "r²SCAN+U can choose the wrong magnetic order, or give one to a crystal that really has none."], "structure": {"cell": {"a": 13.578, "b": 6.074, "c": 7.737, "beta": 122.29}, "sites": [["Tl", "8f", 0.1636, 0.5038, 0.4767], ["V", "4a", 0, 0, 0], ["F", "4e", 0, 0.8931, 0.25], ["F", "8f", 0.0493, 0.2868, 0.1169], ["F", "8f", 0.1584, 0.097, 0.6235]], "relaxed_in": "r²SCAN+U (U = 1 eV on V)", "starting_structure": "a calculated one from the Alexandria database"}, "ground_state": {"method": "r²SCAN+U", "program": "dft", "energy_above_hull_meV_per_atom": 0, "magnetic_order": "antiferromagnetic"}, "notes_on_the_results": {"notes": ["The anisotropy is not settled, since second variation comes out unstable, and self-consistent runs alone aren't made for an order of so low a symmetry. The finest k-mesh has 36 points, with a smearing of 0.05 eV. An unstable response may be the method's fault, or the calculated collinear order may be no minimum."]}, "run_times": {"this_calculation": ["r²SCAN single point with force-theorem magnetic anisotropy, stopped by an error, 3 runs (16 atoms, 36 k-points, spin-polarised): 43 to 56 s each on 16 vCPUs (Intel Xeon), summing to 2.4 min.", "r²SCAN single point (16 atoms, 36 k-points, spin-polarised): 13 s on 16 vCPUs (AMD EPYC).", "pymatgen, Ewald sums of magnetic dipoles: 1 s on 4 vCPUs (Intel Xeon).", "Together these used 41 vCPU-minutes."]}}